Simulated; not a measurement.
{"formula": "C10H10N2O4", "space_group": "P-1", "property": "Bader charges", "method": {"name": "r²SCAN+rVV10, with Bader's analysis of the density", "program": "our DFT code", "known_error": "In our tests on over 100 crystals, our DFT code's and VASP's mean charges of an element differed by 0.01 e in the median, and by about 0.3 e at most, in perchlorates, where our DFT code's match a calculation with all the electrons."}, "notes": ["Sites are numbered by element in the order of the structure's list, and are given only where an element's atoms differ by 0.05 e or more.", "A Bader charge is not an oxidation state: in a salt it's usually smaller, and in an alloy it also counts how the atoms share the space.", "Our own script averages the atoms' charges, and gives any maximum of the density on a bond between two like atoms of a non-metal or metalloid to those atoms.", "The remaining notes are on the crystal's structure and ground state.", "In a crystal of molecules, the gap in r²SCAN+rVV10 was typically 35 to 45% narrower than by G₀W₀ in our tests."], "structure": {"cell": {"a": 6.74, "b": 7.699, "c": 10.388, "alpha": 76.19, "beta": 79.95, "gamma": 70.36}, "sites": [["C", "2i", 0.2034, 0.3812, 0.3728], ["C", "2i", 0.2361, 0.4839, 0.1412], ["C", "2i", 0.2466, 0.6378, 0.0291], ["C", "2i", 0.2536, 0.4732, 0.8409], ["C", "2i", 0.2548, 0.6266, 0.892], ["C", "2i", 0.2486, 0.8158, 0.0286], ["C", "2i", 0.2457, 0.9188, 0.1313], ["C", "2i", 0.2603, 0.7987, 0.8183], ["C", "2i", 0.2605, 0.8822, 0.6769], ["C", "2i", 0.2998, 0.8154, 0.463], ["H", "2i", 0.0458, 0.3678, 0.3797], ["H", "2i", 0.1496, 0.9167, 0.4338], ["H", "2i", 0.1463, 0.8787, 0.2202], ["H", "2i", 0.1895, 0.0696, 0.0935], ["H", "2i", 0.2228, 0.4269, 0.4596], ["H", "2i", 0.2262, 0.1308, 0.6959], ["H", "2i", 0.3213, 0.247, 0.3629], ["H", "2i", 0.335, 0.6905, 0.4211], ["H", "2i", 0.4266, 0.8794, 0.4313], ["H", "2i", 0.4057, 0.8846, 0.1594], ["O", "2i", 0.2299, 0.5262, 0.2597], ["O", "2i", 0.2341, 0.3325, 0.1267], ["O", "2i", 0.2563, 0.9118, 0.901], ["O", "2i", 0.2852, 0.7516, 0.6051], ["N", "2i", 0.2401, 0.0539, 0.6253], ["N", "2i", 0.2512, 0.35, 0.7962]], "relaxed_in": "r²SCAN+rVV10", "starting_structure": "a measured one from the Crystallography Open Database"}, "values": {"mean_charges_e": {"C": 0.61, "H": 0.11, "O": -1.17, "N": -1.27}, "charges_of_unlike_sites_e": {"C1": 0.42, "C2": 1.67, "C3": 0.06, "C4": 0.99, "C5": 0.14, "C6": 0.48, "C7": 0.0, "C8": 0.52, "C9": 1.43, "C10": 0.41, "H1": 0.07, "H2": 0.06, "H3": 0.07, "H4": 0.1, "H5": 0.06, "H6": 0.43, "H7": 0.07, "H8": 0.06, "H9": 0.08, "H10": 0.09, "O1": -1.15, "O2": -1.23, "O3": -1.14, "O4": -1.16}, "mean_basin_volumes_Å3": {"C": 8.3, "H": 6.0, "O": 14.8, "N": 19.9}}, "ground_state": {"method": "r²SCAN+rVV10", "program": "our DFT code", "energy_above_hull_meV_per_atom": 298, "magnetic_order": "none"}, "notes_on_the_results": {"notes": ["The remaining notes are on the crystal's structure and ground state.", "Its volume ends 8% smaller than in the measured structure from which it began. The calculation leaves out thermal and zero-point expansion.", "Another structure of this formula, a measured one (COD 2218458) in space group P2_12_12_1, made of separate C₅H₅O₂N molecules, lies 125 meV per atom below the crystal."]}, "run_times": {"this_property": ["Our DFT code, r²SCAN+rVV10 single point with Bader charges (52 atoms, 90 k-points): 48 s on 16 vCPUs (Intel Xeon)."]}}